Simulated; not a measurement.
{"material": "Mg₂Cu on 6H-SiC(000-1)", "family": "contacts to silicon carbide", "design": {"semiconductor": "6H-SiC", "face": "(000-1)", "contact": "Mg2Cu"}, "name": "Mg₂Cu on 6H-SiC(000-1)", "semiconductor": "6H-SiC", "semiconductor_face": "(000-1)", "contact": "Mg2Cu", "contact_structure": "relaxed from COD 1525235", "contact_space_group": "Fddd", "spin": "none, so any magnetic order is left out", "terminating_element": null, "segregated_element": null, "method": "Periodic cells of alternating semiconductor and contact, each with two interfaces and its own orientation of the contact, which takes the strain. The learned potential PET-MAD chose each cell's endings and arrangement. Our DFT code then relaxed all but the semiconductor's middle in r²SCAN (PAW, 480 eV). A barrier joins r²SCAN's Fermi level to the bulk's HSE06 band edges through the electrostatic potential in that middle, with spin–orbit coupling in the valence edge. It is the named face's, and the interface energy is the mean of that face's and the opposite one's. The interface energy is against the bulk semiconductor and the strained contact, whose strain energy is the learned potential's, at the chemical potentials given, which are in the middle of any range that is left free, and against the pure element for any added atoms. That with no reservoir has each cell at the potentials that favour it least, of those that the two crystals allow. A relaxation has settled once its forces are under 0.12 eV/Å and the next step promises under 0.03 eV, or once they are under 0.35 eV/Å and two steps have gained under 0.03 eV.", "check_against_measurements": {"summary": "This method failed its comparison with measurements on such contacts. Against 8 published barriers of cleanly laid or reacted contacts on bare 6H-SiC, it was 0.39 eV off (root mean square), and 0.18 eV too high on average. Seven more, on oxygen-covered 3C-SiC, were 0.71 eV too low. Over all 15, the difference between two contacts was 0.51 eV off, which is worse than the 0.41 eV of predicting none, and had the right sign in only 12 of 23 pairs that differ by 0.2 eV or more. Most compounds, and interface energies, are unchecked. The calculated gaps are 0.11 to 0.14 eV under the measured ones in Hara's thesis (Kyoto University). So these values are this method's, and aren't known to be a real contact's.", "properties": {}}, "notes": ["with one cell, the barrier is that of the arrangement found, and another search could give a different one", "on this polar face the barrier is rough, as the potential's slope in the semiconductor's middle is followed in a straight line to the face", "every interface is clean and at 0 K; the search lets the outer 3 to 4 Å of each crystal mix, which for a reactive metal can take up most or all of the contact, as that may be only 11 Å thick", "the search is short and can miss the lowest arrangement, and the barriers have no image lowering or band bending", "the k-mesh is shifted to leave out the zone's centre, so states at a band's very edge aren't sampled; a negative barrier means that the Fermi level lies in the band, and its size is rough", "VASP supplied the band edges' small steps from the k-mesh to the true extrema, and the spin–orbit shift", "the search could add or remove outer atoms, so the element that meets the contact needn't be the one that usually ends this face"], "electron_barrier_eV": 1.71, "hole_barrier_eV": 1.2, "hse06_band_gap_eV": 2.91, "interface_energy_J_per_m2": 1.28, "interface_energy_with_no_reservoir_J_per_m2": 1.32, "values_are": "means over the cells", "cells_without_a_result": 0, "barrier_standard_error_eV": 0.27, "barrier_standard_error_is": "from the 0.27 eV by which such a contact's cells usually scatter", "chemical_potentials_against_the_elements_eV": {"Si": -0.36, "C": -0.36, "Mg": -0.07, "Cu": -0.15}, "cells": [{"contact_face": "(001)", "contact_strains_percent": [3.1, 2.0], "area_angstrom2": 24.6, "formula": "C27Cu6Mg14Si27", "electron_barrier_eV": 1.71, "hole_barrier_eV": 1.2, "interface_energy_J_per_m2": 1.28, "rough_electron_barrier_at_the_opposite_face_eV": 1.3, "k_mesh": [6, 6, 1], "largest_force_eV_per_angstrom": 0.088, "relaxation_settled": true, "thickest_mixed_layer_angstrom": 0.0, "contact_atoms": 20, "contact_atoms_over_3.6_angstrom_from_the_semiconductors": 15, "structure_from_the_learned_potential": {"lattice_angstrom": [[4.615, 2.664, 0.0], [-4.615, 2.664, 0.0], [-2.313, -0.393, 37.735]], "species": ["Mg", "Cu", "Cu", "Mg", "Mg", "Mg", "Si", "Si", "Si", "C", "C", "C", "Si", "Si", "Si", "C", "C", "C", "Si", "Si", "Si", "C", "C", "C", "Si", "Si", "Si", "C", "C", "C", "Si", "Si", "Si", "C", "C", "C", "Si", "Si", "Si", "C", "C", "C", "Si", "Si", "Si", "C", "C", "C", "Si", "Si", "Si", "C", "C", "C", "Si", "Si", "Si", "C", "C", "C", "Mg", "Mg", "Mg", "Cu", "Cu", "Mg", "Mg", "Mg", "Mg", "Cu", "Cu", "Mg", "Mg", "Mg"], "cartesian_positions_angstrom": [[-1.535, 3.526, -15.421], [0.765, 2.194, -14.766], [0.775, 4.861, -14.748], [3.077, 3.521, -13.759], [0.015, 3.536, -12.581], [-3.093, 3.542, -12.58], [3.075, 1.782, -10.419], [-0.008, 1.776, -10.408], [-3.069, 1.776, -10.407], [3.077, 3.551, -9.778], [1.537, 0.892, -9.761], [-0.0, 3.558, -9.761], [3.074, 3.554, -7.872], [-0.001, 3.557, -7.864], [-3.076, 3.554, -7.864], [-1.537, 2.664, -7.253], [-0.002, 5.334, -7.255], [1.537, 2.666, -7.253], [-1.535, 2.664, -5.35], [0.0, 0.003, -5.351], [1.54, 2.665, -5.35], [1.54, 0.887, -4.724], [-1.539, 0.888, -4.722], [0.002, 3.556, -4.724], [1.538, 0.888, -2.831], [-1.538, 0.888, -2.831], [0.0, 3.553, -2.831], [0.0, 1.776, -2.204], [1.538, 4.441, -2.204], [-1.538, 4.441, -2.204], [0.0, 1.776, -0.317], [1.538, 4.441, -0.317], [-1.538, 4.441, -0.317], [-1.538, 2.664, 0.307], [0.0, 0.0, 0.307], [1.538, 2.664, 0.307], [-1.538, 2.664, 2.2], [0.0, 0.0, 2.2], [1.538, 2.664, 2.2], [0.0, 1.776, 2.831], [1.538, 4.441, 2.831], [-1.538, 4.441, 2.831], [0.002, 1.772, 4.722], [1.536, 4.438, 4.723], [-1.536, 4.44, 4.723], [1.542, 0.886, 5.351], [-1.539, 0.888, 5.348], [-0.0, 3.546, 5.351], [-1.539, 0.887, 7.239], [0.002, 3.546, 7.243], [1.534, 0.882, 7.243], [1.545, 2.658, 7.864], [4.607, 2.657, 7.864], [-1.54, 2.664, 7.863], [4.585, 2.646, 9.759], [1.569, 2.646, 9.76], [-1.538, 2.694, 9.762], [-3.093, 3.539, 10.406], [0.017, 3.539, 10.408], [-1.538, 0.906, 10.434], [1.512, 4.444, 11.898], [0.027, 1.775, 11.898], [3.075, 1.805, 12.949], [0.77, 3.12, 14.058], [0.768, 0.456, 14.074], [-1.538, 1.797, 14.705], [0.008, 4.45, 16.282], [1.533, 1.803, 16.285], [-1.538, 1.798, 17.797], [3.08, 1.799, 18.495], [0.771, 3.13, 18.545], [0.77, 0.466, 19.232], [-0.774, 3.138, 20.757], [2.313, 3.12, 20.756]]}, "structure_relaxed_in_r2scan": {"lattice_angstrom": [[4.615, 2.664, 0.0], [-4.615, 2.664, 0.0], [-2.373, -0.369, 37.808]], "species": ["Mg", "Cu", "Cu", "Mg", "Mg", "Mg", "Si", "Si", "Si", "C", "C", "C", "Si", "Si", "Si", "C", "C", "C", "Si", "Si", "Si", "C", "C", "C", "Si", "Si", "Si", "C", "C", "C", "Si", "Si", "Si", "C", "C", "C", "Si", "Si", "Si", "C", "C", "C", "Si", "Si", "Si", "C", "C", "C", "Si", "Si", "Si", "C", "C", "C", "Si", "Si", "Si", "C", "C", "C", "Mg", "Mg", "Mg", "Cu", "Cu", "Mg", "Mg", "Mg", "Mg", "Cu", "Cu", "Mg", "Mg", "Mg"], "cartesian_positions_angstrom": [[-1.529, 3.5, -15.489], [0.774, 2.175, -14.822], [0.785, 4.833, -14.782], [3.085, 3.494, -13.866], [0.017, 3.521, -12.589], [-3.098, 3.538, -12.587], [3.074, 1.776, -10.413], [-0.001, 1.783, -10.404], [-3.083, 1.783, -10.393], [3.073, 3.556, -9.783], [1.536, 0.895, -9.74], [-0.006, 3.559, -9.739], [3.074, 3.556, -7.879], [-0.004, 3.558, -7.859], [-3.079, 3.558, -7.86], [-1.542, 2.665, -7.242], [-0.005, 5.335, -7.241], [1.538, 2.672, -7.242], [-1.538, 2.665, -5.349], [-0.003, 0.005, -5.348], [1.539, 2.668, -5.35], [1.539, 0.891, -4.719], [-1.54, 0.891, -4.716], [-0.0, 3.556, -4.719], [1.538, 0.888, -2.831], [-1.538, 0.888, -2.831], [0.0, 3.553, -2.831], [0.0, 1.776, -2.204], [1.538, 4.441, -2.204], [-1.538, 4.441, -2.204], [0.0, 1.776, -0.317], [1.538, 4.441, -0.317], [-1.538, 4.441, -0.317], [-1.538, 2.664, 0.307], [0.0, 0.0, 0.307], [1.538, 2.664, 0.307], [-1.538, 2.664, 2.2], [0.0, 0.0, 2.2], [1.538, 2.664, 2.2], [0.0, 1.776, 2.831], [1.538, 4.441, 2.831], [-1.538, 4.441, 2.831], [0.002, 1.775, 4.72], [1.541, 4.438, 4.719], [-1.536, 4.438, 4.722], [1.539, 0.884, 5.345], [-1.535, 0.887, 5.342], [0.004, 3.55, 5.344], [-1.536, 0.884, 7.232], [0.004, 3.546, 7.235], [1.54, 0.882, 7.237], [1.548, 2.657, 7.853], [4.61, 2.656, 7.852], [-1.534, 2.662, 7.853], [4.594, 2.642, 9.748], [1.571, 2.64, 9.75], [-1.534, 2.684, 9.751], [-3.088, 3.531, 10.39], [0.023, 3.532, 10.394], [-1.532, 0.9, 10.419], [1.522, 4.452, 11.884], [0.029, 1.775, 11.882], [3.084, 1.826, 12.982], [0.77, 3.138, 14.071], [0.779, 0.48, 14.102], [-1.536, 1.815, 14.745], [0.018, 4.483, 16.318], [1.524, 1.821, 16.327], [-1.549, 1.794, 17.818], [3.087, 1.797, 18.506], [0.747, 3.142, 18.575], [0.77, 0.48, 19.261], [-0.807, 3.123, 20.769], [2.301, 3.118, 20.758]]}}], "run_times": ["structure search with the learned potential PET-MAD (74 atoms): 285 s on 16 vCPUs (Intel Xeon).", "r²SCAN relaxation in our DFT code (74 atoms): 93 s on 16 vCPUs (Intel Xeon).", "r²SCAN single point in our DFT code (74 atoms): 104 s on 16 vCPUs (AMD EPYC)."]}